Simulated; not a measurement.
{"formula": "Y2Au15In2", "space_group": "R-3m", "property": "Mössbauer parameters", "of": {"nucleus": "197Au"}, "method": {"name": "r²SCAN", "program": "dft", "known_error": "Those of linear gold(I) were 11 to 38% too small, and those of square-planar gold(III) up to 1.9 mm/s off, most of all where the measured one is near zero."}, "notes": ["Spin–orbit coupling is left out, which can move the gradients at and beside Au and In. In our tests it moved some heavy elements' by next to nothing, and Bi's in Bi₂Se₃ by over half."], "caution": "The crystal's structure or ground state is in some doubt; see the notes after the results.", "values": {"sites": {"Au1": {"isomer_shift_mm_per_s": null, "quadrupole_splitting_mm_per_s": 1.56, "Vzz_1e21_V_per_m2": 14.7, "asymmetry": 0.06, "Vzz_axis": "at right angles to c"}, "Au2": {"isomer_shift_mm_per_s": null, "quadrupole_splitting_mm_per_s": -1.63, "Vzz_1e21_V_per_m2": -14.2, "asymmetry": 0.73, "Vzz_axis": "towards a neighbouring Au"}, "Au3": {"isomer_shift_mm_per_s": null, "quadrupole_splitting_mm_per_s": 2.45, "Vzz_1e21_V_per_m2": 21.2, "asymmetry": 0.74, "Vzz_axis": "at 79° to its shortest bond (to Au)"}}}, "structure": {"cell": {"a": 9.363, "c": 14.981}, "sites": [["Y", "6c", 0, 0, 0.3428], ["Au", "9d", 0.5, 0, 0.5], ["Au", "18f", 0.2987, 0, 0], ["Au", "18h", 0.1796, 0.8204, 0.2011], ["In", "6c", 0, 0, 0.103]], "relaxed_in": "r²SCAN", "starting_structure": "a guess, made by putting other elements into a known structure and scaling its cell"}, "ground_state": {"method": "r²SCAN", "program": "dft", "energy_above_hull_meV_per_atom": 99, "magnetic_order": "none"}, "notes_on_the_results": {"notes": ["The parameters are for atoms at rest. Velocities are for the γ ray of 77.3 keV. The splitting has the sign of eQVzz, for the ground level's tabulated quadrupole moment Q of +547 mb (Stone, IAEA, INDC(NDS)-0833, 2021). A site's number counts its element's sites in the structure's order.", "At Au1 the isomer shift comes out as +0.58 mm/s.", "At Au2 the isomer shift comes out as +1.49 mm/s.", "At Au3 the isomer shift comes out as +1.69 mm/s.", "By Löwdin's projections in the DFT code, Au1's d orbitals hold 9.72 electrons, and dxy + dx²−y² − (dxz + dyz)/2 − dz² is +0.03, with z along the axis of Vzz; Au2's d orbitals hold 9.73 electrons, and dxy + dx²−y² − (dxz + dyz)/2 − dz² is 0.00, with z along the axis of Vzz; Au3's d orbitals hold 9.71 electrons, and dxy + dx²−y² − (dxz + dyz)/2 − dz² is 0.00, with z along the axis of Vzz. These counts move charge from anions to cations, so they compare only between sites with like neighbours, and to about 0.03 electron. A positive imbalance makes Vzz more positive, but uneven p orbitals, which aren't counted, often outweigh it.", "The isomer shift is against a source in Pt, from the density at the nucleus by a straight line that is fitted to the measured shifts of 12 sites. It misses those by nearly a fifth of their range, so the shift isn't given as a value.", "The remaining notes are on the crystal's structure and ground state.", "The crystal's relaxation moved far from the starting structure."]}, "run_times": {"this_property": ["r²SCAN single point with electric field gradients (19 atoms, 9×9×9 k-mesh): 99 s on 16 vCPUs (Intel Xeon).", "r²SCAN single point with electric field gradients on a coarser k-mesh as a check (19 atoms, 7×7×7 k-mesh): 69 s on 4 vCPUs (Intel Xeon).", "r²SCAN single point (19 atoms, 7×7×7 k-mesh): 46 s on 16 vCPUs (Intel Xeon).", "Together these used 43 vCPU-minutes."]}}